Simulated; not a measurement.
{"property": "capture of carriers at a defect's level", "host": "wurtzite AlN", "formula": "AlN", "space_group": "P6_3mc", "defect": "Sc on a site of Al next to an interstitial N", "symbol": "Sc_Al–N_i", "level": "(-2/-3)", "method": "Every value is calculated by DFT, and not measured, in our plane-wave PAW DFT code. Each is under its method's name: the screened hybrid HSE06; DD-r²SCAN, which is r²SCAN with a share of 1/ε∞ = 0.236 of unscreened exact exchange; the middle-range hybrid HISS; or plain r²SCAN, whose gap is too narrow. The cell has 160 sites, on r²SCAN's lattice, with one mean-value k-point and smooth cutoffs centred on 480 eV (HSE06 and HISS) and 510 eV (DD-r²SCAN and r²SCAN). Each charge's start came from a search of many sites, shapes and spins in r²SCAN and HSE06, on an earlier build. HSE06 relaxed those starts. To find two states that a downhill path joins, one charge's structure is then given the other charge and relaxed. Each method relaxed both states at those spins, and followed each along the line through the minima, with closed shells kept unpolarised. Lower electronic states were searched for at both minima's structures, and not at the other points. The points take a looser SCF tolerance than the default, which moved a test's energy by under 0.2 meV. Where the carrier leaves its orbital on the defect, the difference of the two curves is extended as a straight line. Levels have Kumagai and Oba's correction (Phys. Rev. B 89, 195205), and count from that method's own band edges. The ions beyond the cell are added, as a second vibration that a point charge displaces, to the relaxation energies, Huang–Rhys factors, light, barriers and cross-sections. Cross-sections follow Alkauskas, Yan and Van de Walle (Phys. Rev. B 90, 075202), on each method's anharmonic curves. All take HSE06's electron–phonon coupling with the bands within 26 meV of the edge, uncorrected for the cell's charge, and a point charge's Sommerfeld factor at HSE06's harmonic mean mass. That analysis is by our own code. There is no spin–orbit coupling, dispersion term, vibrational entropy or narrowing of the gap by vibrations.", "lab_check": {"result": "This kind missed most of the marks that were set before it was compared with measurements. Only its levels passed. The figures are HSE06's, mostly for Si, Ge and GaN, and no gate oxide or silicon nitride was checked.", "levels": "Passed in HSE06 and DD-r²SCAN, and missed in the other two. 55 of 57 were found, and missed by 0.13 eV on average (10% of the gap), and by up to 0.67. DD-r²SCAN's missed by 0.13, HISS's by 0.18 and r²SCAN's by 0.28. Differences within a host missed by 0.14 eV, which is 90% of their mean size, though those over 0.2 eV had the right sign in 93% of pairs. The only three in oxides (Ga₂O₃ and ZnO) were all about 0.4 eV too shallow (34 to 71% of their depth). HSE06's gaps of GaN and AlN are 8% too narrow, and the other hybrids' 5 to 16% too wide. Oxides' gaps may be further off.", "relaxation_energies": "Missed. 20 were too large by 0.17 eV on average (53% of the measured mean), as an offset and not a factor, and the other hybrids' were larger still. In GaN about 0.07 eV of that comes from how the measured ones are defined. Changes within a host were good to 28%, and those over 0.1 eV had the right sign in 96% of pairs. Ten phonon energies were 37% too low, largely as they leave out the ions beyond the cell.", "light": "Missed. All 16 energies were too low, by 0.45 eV on average (17%; DD-r²SCAN's missed by 12% and HISS's by 11%) and by up to 1.3 in ZnO, though changes over 0.2 eV within a host all had the right sign. Ten widths in GaN were within 11% on average, but their order was unreliable.", "cross_sections": "Missed badly. 30 of 44 got a value. The 16 that release under three times their relaxation energy were off by a median factor of 10, and by up to 10⁵. The other 14 were off by a median factor of about 6,000, and by up to 10¹⁰ or more, nearly all too low, as were all 7 at attractive centres.", "barriers": "Missed. The cross-sections' own had a value for only 11, which missed by 0.02 eV on average, or as much as their size. Of the 16 classical barriers on the curves, 8 were under 0.1 eV, and the rest were 0.12 to 2.3 eV. So a high barrier or a small cross-section here doesn't show that the real capture is slow."}, "known_error": "A random sample, of 69 levels of 25 defects, was repeated in HSE06 in a cell about twice as large, at one k-point. In gaps over 2 eV the levels moved by 0.3% of the gap on average, the relaxation energies by 1.5% of their mean and the barriers by 5% of theirs. In narrower gaps those were 1.3%, 7% and 27%, the last mostly in a few cases. Cross-sections typically moved under twofold, but at worst by over 10⁵ (in Ge). By the later, fuller set of those repeats, about one in nine distances between the minima, and one in seven Huang–Rhys factors, moved by 10% or more. Searching 26 crossings in all coordinates changed their barriers by about 20% of their mean, and lowered 5 by over 0.1 eV. In a small cell, VASP's HSE06 repeated 172 sums of the two relaxation energies to 0.3% of their mean in the wider gaps, and to 0.5% in the narrower. In one more it ended in another electronic state, and was 55% higher. A barrier that rests on an extended curve is rough. Searching 61 defects again, with three times the random moves, found a lower state at 7 of their 183 stable charges (4%).", "definitions": "Q is the mass-weighted distance along the straight line from the higher charge's minimum (x = 0) to the lower's (x = 1). A charge's relaxation energy is its energy at the other's structure above its own minimum. Its phonon energy is from the cell's curvature along Q about that minimum, and its Huang–Rhys factor counts the phonons in its relaxation. A barrier on the curves is the least classical energy at which the two states meet, with the carrier at its band's edge. Tunnelling or a crossing off the line can make a real activation energy far lower, and a repulsive centre's field adds to it. Marcus's is (released − λ)²/4λ, for the mean relaxation energy λ, where the two are within twofold. A capture is inverted if it releases more than the final charge's relaxation energy. Light's energies are vertical ones, between the level and that band's edge. They're given where they lie in the gap and both charges keep the carrier on the defect, and don't show that it glows. A width is at half height, for a Gaussian. It takes one vibration along the line for all those in the cell, and so is narrower than they would give wherever soft and stiff ones both take part. A cross-section is for direct capture by many phonons alone, into one final structure, and is the coefficient over √(3kT/m), with the density-of-states mass. It leaves out capture through excited or hydrogen-like states, other vibrations, Auger capture and light, so a real one can be far larger. The carrier is taken to be in its band, though many oxides trap holes by themselves. A host's atom between the sites, with an empty site beside it, has sometimes just swung aside by about 1 Å, with its bonds whole. A small v is a vacancy.", "notes_with_values_in_HSE06_unless_they_name_another_method": ["Some of these results are doubtful; see the notes after them."], "band_gap_eV": {"HSE06": 5.59, "DD-r²SCAN": 6.65, "HISS": 6.62, "r²SCAN": 4.91}, "level_above_valence_band_eV": {"HSE06": 3.85, "DD-r²SCAN": 4.41, "HISS": 4.33, "r²SCAN": 3.38}, "distance_between_the_minima_u½Å": {"HSE06": 1.81, "DD-r²SCAN": 1.87, "HISS": 1.91, "r²SCAN": 1.76}, "longest_move_of_an_atom_Å": {"HSE06": 0.18, "DD-r²SCAN": 0.19, "HISS": 0.2, "r²SCAN": 0.17}, "part_of_each_relaxation_energy_from_ions_beyond_the_cell_eV": 0.2, "states": [{"charge": -2, "net_spin_μB": 1, "structure_in_HSE06": "One Sc lies on a 4-fold site of Al, with 5 N at 2.03 to 2.13 Å. One N lies between the sites, with 5 Al at 1.98 to 2.26 Å, 1 Sc at 2.03 Å and 3 N at 2.09 to 2.32 Å. Those two atoms are 2.03 Å apart.", "relaxation_energy_eV": {"HSE06": 1.15, "DD-r²SCAN": 1.24, "HISS": 1.31, "r²SCAN": 1.06}, "phonon_energy_meV": {"HSE06": 50, "DD-r²SCAN": 50, "HISS": 51, "r²SCAN": 49}, "Huang_Rhys_factor": {"HSE06": 21.0, "DD-r²SCAN": 22.0, "HISS": 24.0, "r²SCAN": 19.0}}, {"charge": -3, "net_spin_μB": 0, "structure_in_HSE06": "One Sc lies on a 4-fold site of Al, with 5 N at 2.09 to 2.14 Å. One N lies between the sites, with 5 Al at 1.91 to 2.03 Å, 1 Sc at 2.11 Å and 3 N at 2.28 to 2.32 Å. Those two atoms are 2.11 Å apart.", "relaxation_energy_eV": {"HSE06": 1.44, "DD-r²SCAN": 1.54, "HISS": 1.61, "r²SCAN": 1.34}, "phonon_energy_meV": {"HSE06": 59, "DD-r²SCAN": 59, "HISS": 60, "r²SCAN": 58}, "Huang_Rhys_factor": {"HSE06": 23.0, "DD-r²SCAN": 24.0, "HISS": 25.0, "r²SCAN": 21.0}}], "electron_capture": {"reaction": "Sc_Al–N_i(-2) + e⁻ → Sc_Al–N_i(-3)", "centre": "repulsive", "energy_released_eV": {"HSE06": 1.74, "DD-r²SCAN": 2.24, "HISS": 2.29, "r²SCAN": 1.53}, "barrier_on_the_curves_eV": {"HSE06": 0.01, "DD-r²SCAN": 0.07, "HISS": 0.07, "r²SCAN": 0.01}, "Marcus's_barrier_eV": {"HSE06": 0.04, "DD-r²SCAN": 0.13, "HISS": 0.12, "r²SCAN": 0.02}, "emitted_light_eV": {"HSE06": 0.3, "DD-r²SCAN": 0.71, "HISS": 0.69, "r²SCAN": 0.19}, "absorbed_light_that_frees_the_carrier_eV": {"HSE06": 2.89, "DD-r²SCAN": 3.48, "HISS": 3.6, "r²SCAN": 2.59}, "doubts_on_the_cross_section": "The coupling was taken at a minimum beyond the stretch over which the curves follow one orbital, so it may be another orbital's. The coupling is that of one of several orbitals of nearly the same energy, so the carrier's own may differ.", "direct_multiphonon_cross_section_at_300_K_cm²": {"HSE06": 1.1e-20, "DD-r²SCAN": 3.2e-21, "HISS": 3.7e-21, "r²SCAN": 1.3e-20}, "its_range_among_the_hybrids_in_decades": 0.5, "in_HSE06": {"coupling_eV_per_u½Å": 0.0064, "coupling_taken_at": "Sc_Al–N_i(-3)", "Sommerfeld_factor_at_300_K": 0.00012, "coefficient_at_300_K_cm³_per_s": 2.4e-13, "cross_section_cm²": {"150 K": 7.3e-22, "450 K": 3.8e-20}, "its_activation_energy_near_300_K_eV": 0.09}}, "hole_capture": {"reaction": "Sc_Al–N_i(-3) + h⁺ → Sc_Al–N_i(-2)", "centre": "attractive", "energy_released_eV": {"HSE06": 3.85, "DD-r²SCAN": 4.41, "HISS": 4.33, "r²SCAN": 3.38}, "barrier_rests_on_an_extended_curve_in": "HSE06, DD-r²SCAN and r²SCAN", "barrier_on_the_curves_eV": {"DD-r²SCAN": "over 2.5", "HISS": "not found, as too few points count"}, "Marcus's_barrier_eV": {"HSE06": 1.26, "DD-r²SCAN": 1.64, "HISS": 1.41, "r²SCAN": 0.98}, "emitted_light_eV": {"HSE06": 2.7, "DD-r²SCAN": 3.17, "HISS": 3.02, "r²SCAN": 2.31}, "its_width_at_0_K_eV": {"HISS": 0.57, "r²SCAN": 0.56}, "absorbed_light_that_frees_the_carrier_eV": {"HSE06": 5.29, "DD-r²SCAN": 5.94, "HISS": 5.93, "r²SCAN": 4.72}, "doubts_on_the_cross_section": "In HSE06 the capture releases over three times its relaxation energy, where one vibration gives far too little, and other routes usually take over. An attractive centre often captures much faster through its hydrogen-like states.", "direct_multiphonon_cross_section_at_300_K_cm²": {"HSE06": 1.5e-24, "DD-r²SCAN": "under 1e-24", "r²SCAN": 2e-23}, "in_HSE06": {"coupling_eV_per_u½Å": 0.034, "coupling_taken_at": "Sc_Al–N_i(-2)", "Sommerfeld_factor_at_300_K": 47.0, "coefficient_at_300_K_cm³_per_s": 1.4e-17, "cross_section_cm²": {"150 K": "under 1e-24", "450 K": 1.1e-23}, "its_activation_energy_near_300_K_eV": 0.09}}, "agreement_between_methods": {"the_level_lies": {"in the gap's upper half": "HSE06, DD-r²SCAN, HISS and r²SCAN"}, "the_lower_barrier_on_the_curves_is": {"the electron's": "HSE06, DD-r²SCAN and r²SCAN"}, "the_electron's_capture_is": {"inverted": "HSE06, DD-r²SCAN, HISS and r²SCAN"}, "the_hole's_capture_is": {"inverted": "HSE06, DD-r²SCAN, HISS and r²SCAN"}, "range_of_λ_among_the_hybrids_as_percent_of_its_mean": 12}, "atoms_in_HSE06": {"orbital_that_takes_the_carrier": "By Löwdin's projections at x = 0.5 and one k-point, which can make like atoms differ, it has 48% on N1 (mostly p), 18% on N2 (mostly p) and 7% on N4 (mostly p), and 1% on the half of the atoms that is furthest from the defect.", "bonds_and_near_distances_that_change_most_Å_from_-2_to_-3": ["Al5–N1 2.263 → 2.011", "N1–N2 2.09 → 2.32", "Al4–N1 2.128 → 1.951", "Al3–N1 2.043 → 1.912", "Al2–N8 1.962 → 2.049", "Sc1–N1 2.034 → 2.107", "Al5–N7 1.940 → 2.004"], "columns": "atom | place at x = 0, in Å from the defect's middle | move to x = 1, in Å | moments at x = 0 and 1, in μB | Bader charges likewise", "nearest_atoms": ["N1 | 0.68 -0.48 -0.58 | 0.15 0.08 -0.06 | 0.48 0.00 | -1.84 -2.38", "Sc1 | -0.68 0.48 0.58 | 0.01 -0.02 -0.03 | 0.01 0.00 | 1.90 1.89", "Al1 | 0.84 -2.08 0.59 | -0.02 0.03 -0.03 | 0.02 0.00 | 2.50 2.49", "Al2 | -0.69 -1.28 -1.77 | 0.09 0.03 0.11 | 0.03 0.00 | 2.49 2.49", "Al3 | 2.23 -1.25 -1.67 | 0.01 0.04 0.03 | 0.02 0.00 | 2.49 2.49", "N2 | -0.96 -1.58 0.11 | -0.03 0.00 0.07 | 0.21 0.00 | -2.15 -2.32", "N3 | -2.44 1.49 0.03 | -0.01 0.00 0.01 | 0.00 0.00 | -2.38 -2.38", "N4 | 0.98 1.70 0.14 | -0.07 0.07 0.06 | 0.05 0.00 | -2.30 -2.31", "N5 | -0.76 0.52 2.70 | -0.01 0.00 -0.01 | 0.00 0.00 | -2.38 -2.38", "Al4 | 0.80 1.32 -1.71 | 0.04 -0.05 0.06 | 0.02 0.00 | 2.49 2.49", "Al5 | 2.33 0.47 0.64 | -0.10 -0.05 -0.09 | 0.02 0.00 | 2.49 2.49", "N6 | 2.63 -1.38 0.22 | 0.01 -0.09 0.04 | 0.03 0.00 | -2.43 -2.44", "N7 | 2.35 0.52 2.58 | -0.01 -0.01 -0.03 | 0.00 0.00 | -2.49 -2.48", "N8 | -2.32 -2.17 -2.41 | 0.03 0.01 0.03 | 0.00 0.00 | -2.48 -2.47"]}, "curves_in_HSE06": {"columns": "x | Q in u½Å | the cell's energy in eV above its own minimum, of Sc_Al–N_i(-2) | of Sc_Al–N_i(-3). Brackets mark a point that the curve leaves out, as one charge's electrons are changing their state there or before it, and a dash one that wasn't obtained.", "points": ["-1.60 | -2.90 | 2.562 | (6.078)", "-1.18 | -2.13 | 1.401 | (5.086)", "-0.78 | -1.41 | 0.604 | 3.655", "-0.38 | -0.69 | 0.143 | 2.291", "0.00 | 0.00 | 0.000 | 1.241", "0.25 | 0.45 | 0.061 | 0.712", "0.50 | 0.91 | 0.243 | 0.323", "0.75 | 1.36 | 0.544 | 0.083", "1.00 | 1.81 | (0.949) | 0.000", "1.33 | 2.41 | (1.440) | 0.151", "1.65 | 2.99 | – | 0.615", "1.97 | 3.56 | – | 1.418", "2.28 | 4.14 | – | 2.622"]}, "host_crystal": {"primitive_cell_Å": ["3.1071 0.0000 0.0000", "-1.5536 2.6908 0.0000", "0.0000 0.0000 4.9789"], "supercell_matrix": [[-4, 0, 0], [1, -2, 2], [2, 5, 0]], "nearest_image_Å": 12.4, "means_over_directions_in_r²SCAN": {"optical_permittivity": 4.24, "static_permittivity": 8.23, "mean_longitudinal_optical_phonon_meV": 113}, "masses_of_one_band_and_valley_in_HSE06": {"electron": {"density_of_states": 0.3, "harmonic_mean": 0.3}, "hole": {"density_of_states": 1.6, "harmonic_mean": 0.64}}}, "notes_on_the_results": {"notes_with_values_in_HSE06_unless_they_name_another_method": ["This Sc_Al–N_i(-2) lies 0.15 eV above the lowest that was found at that charge, and so is metastable. The level between the two charges' lowest states is at 4.00 eV from the valence band's edge.", "Sc_Al–N_i(-2) is never the lowest charge (a negative U), by at least 0.89 eV: -1 and -3 are equal at 4.90 eV from the valence band's edge.", "In HSE06 and DD-r²SCAN the carrier changes its orbital on the defect between the minima. The curves keep to one orbital, so barriers beyond that change are less sure."]}, "run_times": ["HSE06 relaxation and search for lower electronic states in our DFT code, 4 runs (161 atoms): 15 to 25 s each on one H100.", "HSE06 in our DFT code: both charges' relaxations, the points of both curves, and the searches for lower electronic states (161 atoms): 124 s on one H100.", "HSE06 relaxation of the perfect supercell, and band edges in the primitive cell, in our DFT code (160 atoms): 16 s on one H200.", "HSE06 electron–phonon couplings with the band edges in our DFT code (161 atoms): 86 s on one H100.", "DD-r²SCAN in our DFT code: both charges' relaxations, the points of both curves, and the searches for lower electronic states (161 atoms): 184 s on one H100.", "DD-r²SCAN relaxation of the perfect supercell, and band edges in the primitive cell, in our DFT code (160 atoms): 17 s on one H200.", "HISS in our DFT code: both charges' relaxations, the points of both curves, and the searches for lower electronic states (161 atoms): 189 s on one H100.", "HISS relaxation of the perfect supercell, and band edges in the primitive cell, in our DFT code (160 atoms): 34 s on one H200.", "r²SCAN in our DFT code: both charges' relaxations, the points of both curves, and the searches for lower electronic states (161 atoms): 529 s on 32 vCPUs (AMD EPYC 9755).", "r²SCAN relaxation of the perfect supercell, and band edges in the primitive cell, in our DFT code (160 atoms): 12 s on one H200."]}